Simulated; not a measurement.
{"formula": "CuAl2O4", "space_group": "Fd-3m", "property": "Bader charges", "method": {"name": "r²SCAN, with Bader's analysis of the density", "program": "our DFT code", "known_error": "In our tests on over 100 crystals, our DFT code's and VASP's mean charges of an element differed by 0.01 e in the median, and by about 0.3 e at most, in perchlorates, where our DFT code's match a calculation with all the electrons."}, "notes": ["Sites are numbered by element in the order of the structure's list, and are given only where an element's atoms differ by 0.05 e or more.", "A range is over the atoms of one site, which the magnetic order or its distortion makes unlike.", "A Bader charge is not an oxidation state: in a salt it's usually smaller, and in an alloy it also counts how the atoms share the space.", "Our own script averages the atoms' charges, and gives any maximum of the density on a bond between two like atoms of a non-metal or metalloid to those atoms.", "Electrons between the atoms, as in an electride, count as an atom's unless the density has a maximum there.", "The remaining notes are on the crystal's structure and ground state.", "A real form can lie above another if it is made at high pressure or temperature. DFT can also misrank two forms, as r²SCAN puts rutile above anatase, and hcp Co above bcc.", "Without a U, r²SCAN can turn an insulating oxide or halide with moments into a metal.", "r²SCAN can give a metal moments that are too large, or that the real one lacks, and can choose the wrong order."], "caution": "The crystal's structure or ground state is in some doubt; see the notes after the results.", "values": {"mean_charges_e": {"Cu": 1.21, "Al": 2.58, "O": -1.6}, "charges_of_unlike_sites_e": {"O": {"from": -1.62, "to": -1.53}}, "mean_basin_volumes_Å3": {"Cu": 10.5, "Al": 3.2, "O": 12.3}}, "structure": {"origin_choice": 2, "cell": {"a": 8.081}, "sites": [["Cu", "8a", 0.125, 0.125, 0.125], ["Al", "16d", 0.5, 0.5, 0.5], ["O", "32e", 0.2643, 0.2643, 0.2643]], "relaxed_in": "r²SCAN", "starting_structure": "a calculated one from the Materials Project"}, "ground_state": {"method": "r²SCAN", "program": "our DFT code", "energy_above_hull_meV_per_atom": 74, "magnetic_order": "antiferromagnetic", "kind_of_order_is_decided_in_this_method": false}, "notes_on_the_results": {"notes": ["The remaining notes are on the crystal's structure and ground state.", "Another structure of this formula, one from the Materials Project in space group Cm, lies 8 meV per atom below the crystal.", "The magnetic order is undecided, since the lowest states are too close to rank with confidence.", "A distortion to a lower symmetry strains the crystal by up to 1.9% and shifts atoms by up to 0.05 Å, which is averaged out in the structure that is given."]}, "run_times": {"this_property": ["Our DFT code, r²SCAN single point with Bader charges (14 atoms, 9×9×9 k-mesh, spin-polarised): 18 s on 16 vCPUs (AMD EPYC)."]}}